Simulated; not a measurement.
{"formula": "Na3WO4Cl", "space_group": "P4/nmm", "property": "relaxed structure and ground state", "method": {"name": "r²SCAN0", "program": "dft", "in_general": "The crystal is relaxed with density functional theory in a plane-wave PAW code, using r²SCAN0, a hybrid of r²SCAN with a quarter of exact exchange, with spin. DFT starts from a learned potential's guess (PET-MAD or PET-OMat) where that lies near the starting structure, and from the starting structure too where the guess goes far. A few collinear magnetic orders are tried wherever a moment survives, and the relaxation keeps the starting symmetry unless such an order lowers it. All this is at 0 K, for perfectly ordered crystals, without zero-point energy, spin–orbit coupling, a Hubbard U or long-range dispersion forces. Here r²SCAN relaxes each crystal first and searches its magnetic orders. r²SCAN0 then relaxes it again on a coarser k-mesh, and its energy is corrected to the usual mesh by the change that r²SCAN shows between the two. In HSE06, where we tested it, that leaves an error of about 2 meV per atom in an insulator, and up to 20 in a metal. Where both functionals give a crystal no moments and a gap of over 0.15 eV, and r²SCAN shows that the coarser mesh displaces its structure, that is corrected in the same way."}, "values": {"volume_Å3_per_atom": 16.24, "density_g_per_cm3": 4.0, "formation_energy_eV_per_atom": -2.247, "band_gap_eV": 7.44, "least_direct_gap_eV": 7.48, "magnetic_order": "none"}, "structure": {"origin_choice": 2, "cell": {"a": 7.431, "c": 5.293}, "sites": [["Na", "2c", 0.25, 0.25, 0.3528], ["Na", "4d", 0, 0, 0], ["W", "2b", 0.75, 0.25, 0.5], ["O", "8i", 0.25, 0.5598, 0.2992], ["Cl", "2c", 0.25, 0.25, 0.838]], "relaxed_in": "r²SCAN0", "starting_structure": "a measured one from the Crystallography Open Database", "before_relaxation": {"space_group": "P4/nmm", "origin_choice": 2, "cell": {"a": 7.518, "c": 5.36}, "sites": [["Na", "2c", 0.25, 0.25, 0.3603], ["Na", "4d", 0, 0, 0], ["W", "2b", 0.75, 0.25, 0.5], ["O", "8i", 0.25, 0.5611, 0.3019], ["Cl", "2c", 0.25, 0.25, 0.8435]]}}, "measured": ["Measured at an unlisted temperature: a = 7.518 Å and c = 5.360 Å (Han et al., Journal of Solid State Chemistry, 2016; COD 1561544). The relaxed volume is 3.5% smaller. In the measured cell, the relaxed fractional coordinates put every atom within 0.04 Å of its measured place."], "notes_on_the_results": {"notes": ["Relaxed Na₃WO₄Cl: space group P4/nmm, 18 atoms in the primitive cell, 16.24 Å³ per atom, 4.00 g/cm³", "Neighbours: Na1 has 4 O at 2.32 Å and 2 Cl at 2.57 and 2.72 Å [NaO₄Cl₂ octahedron, angles 83 to 97°]. Na2 has 4 O at 2.48 Å and 2 Cl at 2.76 Å [NaO₄Cl₂ octahedron, angles 79 to 101°]. W has 4 O at 1.77 Å [WO₄ tetrahedron]. O has 1 W at 1.77 Å and 3 Na (1 at 2.32 and 2 at 2.48 Å). Cl has 6 Na (1 at 2.57, 1 at 2.72 and 4 at 2.76 Å). The shortest Na–Na distance is 3.22 Å and Na–W 3.73 Å.", "Formation energy: −2.247 eV per atom, from bcc Na (space group Im-3m), bcc W (space group Im-3m), O₂ molecules and Cl₂ molecules.", "Magnetism: no moments.", "r²SCAN had relaxed the crystal to 16.44 Å³ per atom.", "Band gap (r²SCAN0): 7.44 eV, indirect, from R to Γ. The least direct gap is 7.48 eV, at Γ. On this structure r²SCAN's gap is 5.38 eV, from Z to Γ, and its least direct gap is 5.40 eV."]}, "run_times": {"this_calculation": ["r²SCAN single point, 4 runs (18 atoms): from 9 s (45 k-points, spin-polarised) to 20 s (175 k-points) on 4 vCPUs, summing to 48 s.", "r²SCAN relaxation (18 atoms, 45 k-points, 4 steps): 8 s on 4 vCPUs (AMD EPYC).", "r²SCAN0 relaxation (18 atoms, 3×3×3 k-mesh, 5 steps): 33 s on 16 vCPUs (AMD EPYC).", "r²SCAN single point with band energies (18 atoms, 45 k-points, bands at 44 k-points): 12 s on 16 vCPUs (Intel Xeon).", "r²SCAN single point with band energies (18 atoms, 45 k-points, bands at 23 k-points): 17 s on 4 vCPUs (Intel Xeon).", "r²SCAN0 single point with band energies (18 atoms, 16 k-points, bands at 1 k-point): 18 s on 16 vCPUs (Intel Xeon).", "Together these used 22 vCPU-minutes."]}}